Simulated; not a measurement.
{"formula": "Rb3Ce2HfSe6", "space_group": "C2/m", "property": "magnetic ground state among collinear orders", "method": {"name": "r²SCAN+rVV10", "program": "dft", "known_error": "On compounds of Ce, Yb and the actinides in our tests, it told rightly whether a magnet has a net moment or is an antiferromagnet in 29 of 41, and gave moments to 30 of 43 that have no magnetic order. Its competing phases and elements may have used any of our builds. Put on one zero, their energies agreed within 0.13 meV per atom in nine of ten, but about one magnetic run in fifty ended in another state."}, "notes": ["The moments are spins alone, and a site's is that within a sphere whose radius is about 0.4 of its atom's shortest bond.", "The values with spin–orbit coupling rest on a further run, with no atom moved and the spins started along c. All the others leave it out. A small change in Ce's spin doesn't show that the coupling matters little.", "r²SCAN leaves the 4f electron of trivalent Ce at the Fermi level, which can make an insulator a metal. A partly filled 4f shell has several states in r²SCAN, and a calculation can end in one that is up to 0.1 eV per atom above the lowest.", "r²SCAN+rVV10 can give a metal moments that are too large, or that the real one lacks, and can choose the wrong order.", "The moment on Ce is the spin alone, without the orbital moment, which opposes the spin and is usually larger."], "caution": "Some of these results are doubtful; see the notes after them.", "structure": {"cell": {"a": 7.316, "b": 12.671, "c": 8.272, "beta": 107.23}, "sites": [["Rb", "2a", 0, 0, 0], ["Rb", "4g", 0, 0.3268, 0], ["Ce", "4h", 0, 0.1659, 0.5], ["Hf", "2d", 0, 0.5, 0.5], ["Se", "4i", 0.261, 0, 0.7012], ["Se", "8j", 0.2197, 0.3465, 0.6986]], "relaxed_in": "r²SCAN+rVV10", "starting_structure": "a calculated one from the Alexandria database"}, "values": {"magnetic_order": "antiferromagnetic", "kind_of_order_is_decided_in_this_method": false, "net_moment_μB_per_formula_unit": 0.0, "site_moments_μB": {"Ce": [1.1, -1.1], "Hf": [0.17, -0.17]}, "with_spin_orbit": {"sizes_of_spin_moments_μB": {"Ce": 1.09, "Hf": 0.17}}, "without_it_on_the_same_k_points": {"sizes_of_spin_moments_μB": {"Ce": 1.11, "Hf": 0.17}}, "list_of_orders": [{"order": "the ground state's order (spins opposed in none of the Ce–Ce pairs at 4.21 Å, none at 4.23 Å and all of the Ce–Hf pairs at 8.27 Å)", "energy_meV_per_magnetic_atom": -1.0}, {"order": "parallel spins", "energy_meV_per_magnetic_atom": 0}, {"order": "spins opposed in all of the Ce–Ce pairs at 4.21 Å and half at 4.23 Å (0.1 μB on Hf)", "energy_meV_per_magnetic_atom": 7.3}]}, "ground_state": {"method": "r²SCAN+rVV10", "program": "dft", "energy_above_hull_meV_per_atom": 49}, "notes_on_the_results": {"notes": ["By their coarse meshes of k-points, the list's energies can be several meV off.", "The magnetic order is undecided, since the lowest states are too close to rank with confidence. One of them has a net moment of 2.8 μB per formula unit, and the values are for another. Spins are parallel out to 7.32 Å, and opposed in all of the Ce–Ce pairs at 8.27 Å and in none at 8.44 Å. The spins form alternating (001) layers, 7.9 Å apart.", "This is the lowest state found from 12 collinear starts. The list's distances and energies, per Ce, are from rougher runs with fewer k-points, on the structure relaxed from parallel spins. With the two compared states relaxed and with the full k-points, this state lies 1.9 meV per Ce below parallel spins. The list leaves out further states, from +7.3 up.", "The ground state's Fermi level lies about 0.3 eV above a gap of about 0.4 eV, with 2 electrons between them for every 24 atoms."]}}